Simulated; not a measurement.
{"property": "capture of carriers at a defect's level", "host": "SiGe, ordered as zinc blende (the real alloy is random)", "formula": "SiGe", "space_group": "F-43m", "defect": "Tc on a site of Si", "symbol": "Tc_Si", "level": "(+1/0)", "series": ["Capture at the levels of Tc_Si in SiGe, ordered as zinc blende (the real alloy is random)", "Capture at the (+1/0) level of Tc_Si in SiGe, ordered as zinc blende (the real alloy is random), alone and with a neighbouring defect", "Capture at the (+1/0) level of defects on a site of Si in SiGe, ordered as zinc blende (the real alloy is random)", "Capture at the (+1/0) level of Tc on a group-IV site, in several hosts"], "method": "Every value is calculated by DFT, and not measured, in our plane-wave PAW DFT code. Each is under its method's name: the screened hybrid HSE06; DD-r²SCAN, which is r²SCAN with a share of 1/ε∞ = 0.081 of unscreened exact exchange; the middle-range hybrid HISS; or plain r²SCAN, whose gap is too narrow. The cell has 216 sites, on r²SCAN's lattice, with a shifted 2×2×2 k-mesh and smooth cutoffs centred on 360 eV (HSE06 and HISS) and 480 eV (DD-r²SCAN and r²SCAN). The defect's runs and the band edges take large frozen cores for Ge. Each charge's start came from a search of many sites, shapes and spins in r²SCAN and HSE06. HSE06 relaxed those starts. To find two states that a downhill path joins, one charge's structure is then given the other charge and relaxed. Each method relaxed both states at those spins, and followed each along the line through the minima, with closed shells kept unpolarised. Lower electronic states were searched for at both minima's structures, and not at the other points. The points take a looser SCF tolerance than the default, which moved a test's energy by under 0.2 meV. Where the carrier leaves its orbital on the defect, the difference of the two curves is extended as a straight line. Levels have Kumagai and Oba's correction (Phys. Rev. B 89, 195205), and count from that method's own band edges. Cross-sections follow Alkauskas, Yan and Van de Walle (Phys. Rev. B 90, 075202), on each method's anharmonic curves. All take HSE06's electron–phonon coupling with the bands within 26 meV of the edge, uncorrected for the cell's charge, and a point charge's Sommerfeld factor at HSE06's harmonic mean mass. That analysis is by our own code. There is no spin–orbit coupling, dispersion term, vibrational entropy or narrowing of the gap by vibrations.", "lab_check": {"result": "This kind missed most of the marks that were set before it was compared with measurements. Only its levels passed. The figures are HSE06's, mostly for Si, Ge and GaN, and no gate oxide or silicon nitride was checked.", "levels": "Passed in HSE06 and DD-r²SCAN, and missed in the other two. 55 of 57 were found, and missed by 0.13 eV on average (10% of the gap), and by up to 0.67. DD-r²SCAN's missed by 0.13, HISS's by 0.18 and r²SCAN's by 0.28. Differences within a host missed by 0.14 eV, which is 90% of their mean size, though those over 0.2 eV had the right sign in 93% of pairs. The only three in oxides (Ga₂O₃ and ZnO) were all about 0.4 eV too shallow (34 to 71% of their depth). HSE06's gaps of GaN and AlN are 8% too narrow, and the other hybrids' 5 to 16% too wide. Oxides' gaps may be further off.", "relaxation_energies": "Missed. 20 were too large by 0.17 eV on average (53% of the measured mean), as an offset and not a factor, and the other hybrids' were larger still. In GaN about 0.07 eV of that comes from how the measured ones are defined. Changes within a host were good to 28%, and those over 0.1 eV had the right sign in 96% of pairs. Ten phonon energies were 37% too low, largely as they leave out the ions beyond the cell.", "light": "Missed. All 16 energies were too low, by 0.45 eV on average (17%; DD-r²SCAN's missed by 12% and HISS's by 11%) and by up to 1.3 in ZnO, though changes over 0.2 eV within a host all had the right sign. Ten widths in GaN were within 11% on average, but their order was unreliable.", "cross_sections": "Missed badly. 30 of 44 got a value. The 16 that release under three times their relaxation energy were off by a median factor of 10, and by up to 10⁵. The other 14 were off by a median factor of about 6,000, and by up to 10¹⁰ or more, nearly all too low, as were all 7 at attractive centres.", "barriers": "Missed. The cross-sections' own had a value for only 11, which missed by 0.02 eV on average, or as much as their size. Of the 16 classical barriers on the curves, 8 were under 0.1 eV, and the rest were 0.12 to 2.3 eV. So a high barrier or a small cross-section here doesn't show that the real capture is slow."}, "known_error": "A random sample, of 69 levels of 25 defects, was repeated in HSE06 in a cell about twice as large, at one k-point. In gaps over 2 eV the levels moved by 0.3% of the gap on average, the relaxation energies by 1.5% of their mean and the barriers by 5% of theirs. In narrower gaps those were 1.3%, 7% and 27%, the last mostly in a few cases. Cross-sections typically moved under twofold, but at worst by over 10⁵ (in Ge). By the later, fuller set of those repeats, about one in nine distances between the minima, and one in seven Huang–Rhys factors, moved by 10% or more. Searching 26 crossings in all coordinates changed their barriers by about 20% of their mean, and lowered 5 by over 0.1 eV. In a small cell, VASP's HSE06 repeated 172 sums of the two relaxation energies to 0.3% of their mean in the wider gaps, and to 0.5% in the narrower. In one more it ended in another electronic state, and was 55% higher. A barrier that rests on an extended curve is rough. Searching 47 defects again, with three times the random moves, found a state that was over 0.1 eV lower at 5 of their 154 stable charges (3%), all in oxides.", "definitions": "Q is the mass-weighted distance along the straight line from the higher charge's minimum (x = 0) to the lower's (x = 1). A charge's relaxation energy is its energy at the other's structure above its own minimum. Its phonon energy is from the cell's curvature along Q about that minimum, and its Huang–Rhys factor counts the phonons in its relaxation. A barrier on the curves is the least classical energy at which the two states meet, with the carrier at its band's edge. Tunnelling or a crossing off the line can make a real activation energy far lower, and a repulsive centre's field adds to it. Marcus's is (released − λ)²/4λ, for the mean relaxation energy λ, where the two are within twofold. A capture is inverted if it releases more than the final charge's relaxation energy. Light's energies are vertical ones, between the level and that band's edge. They're given where they lie in the gap and both charges keep the carrier on the defect, and don't show that it glows. A width is at half height, for a Gaussian. It takes one vibration along the line for all those in the cell, and so is narrower than they would give wherever soft and stiff ones both take part. A cross-section is for direct capture by many phonons alone, into one final structure, and is the coefficient over √(3kT/m), with the density-of-states mass. It leaves out capture through excited or hydrogen-like states, other vibrations, Auger capture and light, so a real one can be far larger. The carrier is taken to be in its band, though many oxides trap holes by themselves. A host's atom between the sites, with an empty site beside it, has sometimes just swung aside by about 1 Å, with its bonds whole. A small v is a vacancy.", "notes_with_values_in_HSE06_unless_they_name_another_method": ["Some of these results are doubtful; see the notes after them."], "band_gap_eV": {"HSE06": 1.09, "DD-r²SCAN": 1.1, "HISS": 1.35, "r²SCAN": 0.77}, "level_above_valence_band_eV": {"HSE06": 0.03, "DD-r²SCAN": 0.07, "HISS": 0.25, "r²SCAN": -0.1}, "distance_between_the_minima_u½Å": {"HSE06": 0.98, "DD-r²SCAN": 0.95, "HISS": 1.05, "r²SCAN": 0.89}, "longest_move_of_an_atom_Å": {"HSE06": 0.05, "DD-r²SCAN": 0.04, "HISS": 0.05, "r²SCAN": 0.04}, "states": [{"charge": 1, "net_spin_μB": 2, "structure_in_HSE06": "One Tc lies on a 4-fold site of Si, with 4 Ge at 2.47 Å.", "relaxation_energy_eV": {"HSE06": 0.07, "DD-r²SCAN": 0.06, "HISS": 0.08, "r²SCAN": 0.05}, "phonon_energy_meV": {"HSE06": 24, "DD-r²SCAN": 24, "HISS": 24, "r²SCAN": 23}, "Huang_Rhys_factor": {"HSE06": 2.8, "DD-r²SCAN": 2.7, "HISS": 3.3, "r²SCAN": 2.3}}, {"charge": 0, "net_spin_μB": 1, "structure_in_HSE06": "One Tc lies on a 4-fold site of Si, with 4 Ge at 2.43 Å.", "relaxation_energy_eV": {"HSE06": 0.07, "DD-r²SCAN": 0.07, "HISS": 0.09, "r²SCAN": 0.06}, "phonon_energy_meV": {"HSE06": 25, "DD-r²SCAN": 25, "HISS": 26, "r²SCAN": 25}, "Huang_Rhys_factor": {"HSE06": 2.9, "DD-r²SCAN": 2.7, "HISS": 3.3, "r²SCAN": 2.3}}], "electron_capture": {"reaction": "Tc_Si(+1) + e⁻ → Tc_Si(0)", "centre": "attractive", "energy_released_eV": {"HSE06": 1.06, "DD-r²SCAN": 1.03, "HISS": 1.1, "r²SCAN": 0.87}, "barrier_on_the_curves_eV": {"HSE06": 2.46, "DD-r²SCAN": 2.44, "HISS": 2.31, "r²SCAN": 2.05}, "Marcus's_barrier_eV": {"HSE06": "over 2.5", "DD-r²SCAN": "over 2.5", "HISS": "over 2.5", "r²SCAN": "over 2.5"}, "emitted_light_eV": {"HSE06": 0.99, "DD-r²SCAN": 0.96, "HISS": 1.01}, "its_width_at_0_K_eV": {"HSE06": 0.1, "DD-r²SCAN": 0.1, "HISS": 0.11}, "absorbed_light_that_frees_the_carrier_eV": {"DD-r²SCAN": 1.09, "HISS": 1.18}, "doubts_on_the_cross_section": "In HSE06 the capture releases over three times its relaxation energy, where one vibration gives far too little, and other routes usually take over. An attractive centre often captures much faster through its hydrogen-like states.", "direct_multiphonon_cross_section_at_300_K_cm²": {"HSE06": "under 1e-24", "DD-r²SCAN": "under 1e-24", "HISS": "under 1e-24", "r²SCAN": "under 1e-24"}, "in_HSE06": {"coupling_eV_per_u½Å": 0.036, "coupling_taken_at": "Tc_Si(+1)", "Sommerfeld_factor_at_300_K": 6.7}}, "hole_capture": {"reaction": "Tc_Si(0) + h⁺ → Tc_Si(+1)", "centre": "neutral", "energy_released_eV": {"HSE06": 0.03, "DD-r²SCAN": 0.07, "HISS": 0.25, "r²SCAN": -0.1}, "barrier_on_the_curves_eV": {"HSE06": 0.01, "DD-r²SCAN": 0.0, "HISS": 0.11, "r²SCAN": 0.1}, "Marcus's_barrier_eV": {"HSE06": 0.01, "DD-r²SCAN": 0.0, "HISS": 0.08, "r²SCAN": 0.1}, "emitted_light_eV": {"HISS": 0.17}, "its_width_at_0_K_eV": {"HISS": 0.1}, "absorbed_light_that_frees_the_carrier_eV": {"HSE06": 0.1, "DD-r²SCAN": 0.14, "HISS": 0.34}, "doubts_on_the_cross_section": "The coupling along the line is very weak, as it is where symmetry forbids it, so other vibrations, or a band just past the edge, may carry the capture. The coupling is that of one of several orbitals of nearly the same energy, so the carrier's own may differ.", "direct_multiphonon_cross_section_at_300_K_cm²": {"HSE06": 4.7e-20, "DD-r²SCAN": 1.1e-19, "HISS": 1.7e-20}, "its_range_among_the_hybrids_in_decades": 0.8, "in_HSE06": {"coupling_eV_per_u½Å": 0.0001, "coupling_taken_at": "Tc_Si(+1)", "Sommerfeld_factor_at_300_K": 1.0, "coefficient_at_300_K_cm³_per_s": 8e-13, "cross_section_cm²": {"150 K": 8.1e-20, "450 K": 3.3e-20}, "its_activation_energy_near_300_K_eV": -0.02}}, "agreement_between_methods": {"the_level_lies": {"in the gap's lower half": "HSE06, DD-r²SCAN and HISS", "outside the gap": "r²SCAN"}, "the_lower_barrier_on_the_curves_is": {"the hole's": "HSE06, DD-r²SCAN, HISS and r²SCAN"}, "the_electron's_capture_is": {"inverted": "HSE06, DD-r²SCAN, HISS and r²SCAN"}, "the_hole's_capture_is": {"not inverted": "HSE06 and r²SCAN", "inverted": "DD-r²SCAN and HISS"}, "range_of_λ_among_the_hybrids_as_percent_of_its_mean": 25}, "atoms_in_HSE06": {"orbital_that_takes_the_carrier": "By Löwdin's projections at x = 0.5 and one k-point, which can make like atoms differ, it has 80% on Tc1 (mostly d), and 2% on the half of the atoms that is furthest from the defect.", "bonds_and_near_distances_that_change_most_Å_from_+1_to_0": ["Ge3–Tc1 2.471 → 2.425", "Ge4–Tc1 2.471 → 2.426", "Ge2–Tc1 2.471 → 2.426", "Ge1–Tc1 2.471 → 2.425", "Si2–Ge6 2.409 → 2.402", "Ge5–Si1 2.409 → 2.402"], "columns": "atom | place at x = 0, in Å from the defect's middle | move to x = 1, in Å | moments at x = 0 and 1, in μB", "nearest_atoms": ["Tc1 | 0.00 0.00 0.00 | 0.00 0.00 0.00 | 1.99 1.00", "Ge1 | 1.43 -1.43 1.43 | -0.02 0.03 -0.02 | -0.01 -0.01", "Ge2 | 1.43 1.43 -1.43 | -0.02 -0.03 0.02 | -0.01 -0.01", "Ge3 | -1.43 -1.43 -1.43 | 0.02 0.03 0.02 | -0.01 -0.01", "Ge4 | -1.43 1.43 1.43 | 0.02 -0.03 -0.02 | -0.01 -0.01", "Si1 | -0.02 2.79 -2.79 | 0.02 0.00 0.01 | 0.01 0.00", "Si2 | -0.02 -2.79 2.79 | 0.02 0.00 -0.01 | 0.01 0.00", "Ge5 | 1.39 4.17 -4.17 | -0.01 0.00 0.00 | 0.00 0.00", "Ge6 | 1.39 -4.17 4.17 | -0.01 0.00 0.00 | 0.00 0.00"]}, "curves_in_HSE06": {"columns": "x | Q in u½Å | the cell's energy in eV above its own minimum, of Tc_Si(+1) | of Tc_Si(0). Brackets mark a point that the curve leaves out, as one charge's electrons are changing their state there or before it, and a dash one that wasn't obtained.", "points": ["-6.90 | -6.78 | 2.577 | 3.660", "-4.92 | -4.83 | 1.380 | 2.189", "-3.12 | -3.07 | 0.583 | 1.120", "-1.46 | -1.43 | 0.133 | 0.419", "0.00 | 0.00 | 0.000 | 0.073", "0.25 | 0.25 | 0.004 | 0.041", "0.50 | 0.49 | 0.017 | 0.018", "0.75 | 0.74 | 0.037 | 0.005", "1.00 | 0.98 | 0.067 | 0.000", "2.38 | 2.34 | 0.393 | 0.148", "3.75 | 3.68 | 1.015 | 0.618", "5.07 | 4.98 | (1.710) | 1.419", "6.40 | 6.29 | – | 2.621"]}, "host_crystal": {"primitive_cell_Å": ["2.7734 -2.7734 0.0000", "-2.7734 0.0000 -2.7734", "2.7734 2.7734 0.0000"], "supercell_matrix": [[3, 6, 3], [3, 0, 3], [3, 0, -3]], "nearest_image_Å": 16.6, "means_over_directions_in_HSE06": {"optical_permittivity": 12.37, "static_permittivity": 12.4}, "masses_of_one_band_and_valley_in_HSE06": {"electron": {"density_of_states": 0.33, "harmonic_mean": 0.26}, "hole": {"density_of_states": 0.46, "harmonic_mean": 0.16}}}, "notes_on_the_results": {"notes_with_values_in_HSE06_unless_they_name_another_method": ["In r²SCAN the level lies outside the gap, so one of the two charges would give up its carrier to a band."]}, "run_times": ["HSE06 relaxation and search for lower electronic states in our DFT code, 3 runs (216 atoms): 67 to 82 s each on one H200.", "HSE06 in our DFT code: both charges' relaxations, the points of both curves, and the searches for lower electronic states (216 atoms): 727 s on one H100.", "HSE06 relaxation of the perfect supercell, and band edges in the primitive cell, in our DFT code (216 atoms): 20 s on one H200.", "HSE06 electron–phonon couplings with the band edges in our DFT code (216 atoms): 200 s on one H200.", "DD-r²SCAN in our DFT code: both charges' relaxations, the points of both curves, and the searches for lower electronic states (216 atoms): 980 s on one H200.", "DD-r²SCAN relaxation of the perfect supercell, and band edges in the primitive cell, in our DFT code (216 atoms): 28 s on one H100.", "HISS in our DFT code: both charges' relaxations, the points of both curves, and the searches for lower electronic states (216 atoms): 784 s on one H200.", "HISS relaxation of the perfect supercell, and band edges in the primitive cell, in our DFT code (216 atoms): 24 s on one H200.", "r²SCAN in our DFT code: both charges' relaxations, the points of both curves, and the searches for lower electronic states (216 atoms): 4,106 s on 32 vCPUs (AMD EPYC).", "r²SCAN relaxation of the perfect supercell, and band edges in the primitive cell, in our DFT code (216 atoms): 160 s on 32 vCPUs (Intel Xeon)."]}